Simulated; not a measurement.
{"formula": "Rb2TmYSe4", "space_group": "P2/m", "property": "refractive index and optical absorption", "method": {"name": "r²SCAN+rVV10 by independent particles, moved to HSE06's gap, without excitons, local fields, phonons or spin–orbit coupling", "program": "our DFT code", "known_error": "We have no test with 4f electrons held in the core, and in our tests on 54 other crystals with direct gaps over 1.2 eV, it missed the refractive index measured below the gap by 3% on average."}, "notes": ["The 4f electrons of Tm are held in the core, so every transition from or to them is missing, and the real crystal can absorb light below these onsets.", "The onsets share the error of HSE06's gap. In our tests on six semiconductors with 4f electrons in the core, HSE06's gap was narrower than the measured one, mostly an edge of absorption, by 0.35 eV on average and by up to 0.6.", "The remaining notes are on the crystal's structure and ground state.", "Tm is calculated as trivalent, with its 4f electrons held in the core, so their moment and levels are left out. Its PAW file is pslibrary's, regenerated with an added f projector that was set by agreement with VASP.", "Tm's empty 4f level may really lie below the conduction band, and narrow the gap.", "The gap in r²SCAN+rVV10 is usually too narrow, unless a real 4f level lies inside it."], "structure": {"cell": {"a": 7.218, "b": 4.167, "c": 8.249, "beta": 106.95}, "sites": [["Rb", "1a", 0, 0, 0], ["Rb", "1e", 0.5, 0.5, 0], ["Tm", "1f", 0, 0.5, 0.5], ["Y", "1g", 0.5, 0, 0.5], ["Se", "2m", 0.2284, 0, 0.6955], ["Se", "2n", 0.2641, 0.5, 0.303]], "relaxed_in": "r²SCAN+rVV10", "starting_structure": "a calculated one from the Alexandria database"}, "values": {"refractive_index_at_long_wavelengths": 2.26, "electronic_permittivity": 5.1, "refractive_index_at_589_nm": 2.39, "refractive_index_at_589_nm_by_polarisation": {"perpendicular to the ab plane": 2.3, "along b": 2.44, "along a": 2.44}, "birefringence_at_long_wavelengths": 0.096, "birefringence_at_589_nm": 0.133, "abbe_number": 12, "onset_of_direct_absorption_at_1_per_μm_eV": 3.56, "onset_above_band_gap_eV": 0.81, "onset_of_direct_absorption_at_10_per_μm_eV": 3.63, "direct_absorption_at_589_nm_per_μm": 0, "efficiency_of_an_ideal_solar_cell_0.5_μm_thick_by_direct_absorption_percent": 0.9}, "ground_state": {"method": "r²SCAN+rVV10", "program": "our DFT code", "energy_above_hull_meV_per_atom": 1, "magnetic_order_without_4f_moments": "none"}, "notes_on_the_results": {"notes": ["Every transition is moved up by 0.48 eV, which makes the least direct gap 2.76 eV, as in HSE06. That is also its band gap, to within 0.02 eV.", "The transition across r²SCAN+rVV10's least direct gap, at Γ, is forbidden or nearly so: its Kane energy 2|p|²/m is under 0.01 eV. The first transition at that point whose mean Kane energy is 1 eV or more lies 0.85 eV higher.", "Direct absorption that is under 1 per μm, but can still matter in a thick piece, begins at the least direct gap of 2.76 eV.", "The polarisations' onsets lie close together: their spread, from where one reaches 1 per μm to where all do, is 0.01 eV.", "Up to 10 eV, the mean ε₂, smoothed by 0.1 eV, has peaks of 8.9 at 4.1 eV, 8.0 at 6.5 eV and 7.7 at 7.4 eV.", "Sunlight (AM1.5G) offers 3.5 mA/cm² above the band gap of 2.75 eV, of which a film 500 nm thick on a mirror, with no reflection at its front, absorbs 0.4. With only the radiative loss of a perfect absorber with that gap, a film's efficiency would be 0.9%."]}, "run_times": {"this_property": ["Our DFT code, HSE06 single point with band energies (8 atoms, 48 k-points, bands at 5 k-points): 2.0 min on 16 vCPUs (Intel Xeon).", "Our DFT code, r²SCAN+rVV10 single point with independent-particle optics (8 atoms, 72 k-points, 36-point k-mesh for the optics, 105 bands, k·p interpolation between the k-points): 78 s on 4 vCPUs (Intel Xeon).", "Our DFT code, r²SCAN+rVV10 single point with independent-particle optics (8 atoms, 72 k-points, 1 k-point for the optics, 26 empty bands): 38 s on 4 vCPUs (Intel Xeon).", "Together these used 40 vCPU-minutes."]}}